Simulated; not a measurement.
{"formula": "Nb6RhZn", "space_group": "I4/mmm", "property": "plasma frequency and Fermi velocity", "method": {"name": "r²SCAN", "program": "The DFT code and BoltzTraP2 26.3.1", "known_error": "In our tests on 28 metals, its plasma frequencies missed the measured ones by 13% in the median and were mostly too high, most of all in the magnets Fe and FeSn, at 1.7 and 2.6 times the measured."}, "notes": ["BoltzTraP2 interpolated the bands from 918 irreducible k-points. The sums over the Fermi surface are at 300 K, without spin–orbit coupling. The plasma frequency is Drude's, unscreened. All electrons are taken to have one mean free path λ, which isn't calculated. Correlations that make electrons heavier are left out."], "structure": {"cell": {"a": 4.688, "c": 12.403}, "sites": [["Nb", "4e", 0, 0, 0.2536], ["Nb", "8g", 0, 0.5, 0.1253], ["Rh", "2a", 0, 0, 0], ["Zn", "2b", 0, 0, 0.5]], "relaxed_in": "r²SCAN", "starting_structure": "a calculated one from the Alexandria database"}, "values": {"plasma_frequency_eV": 3.64, "rms_fermi_velocity_1e5_m_per_s": 3.38, "resistivity_times_mean_free_path_1e-16_ohm_m2": 14.3, "lowest_plasma_frequency_eV": 3.02, "highest_plasma_frequency_eV": 3.92, "resistivity_times_mean_free_path_along_best_axis_1e-16_ohm_m2": 12.8, "resistivity_times_mean_free_path_along_worst_axis_1e-16_ohm_m2": 18.3}, "ground_state": {"method": "r²SCAN", "program": "dft", "energy_above_hull_meV_per_atom": 97, "magnetic_order": "none"}, "notes_on_the_results": {"notes": ["The plasma frequency is 3.92 eV in the ab plane and 3.02 along c, with a root mean square of 3.64. On their own k-mesh, these sums have 0.75 states per eV and atom at the Fermi level.", "The resistivity times λ is 12.8 × 10⁻¹⁶ Ω m² in the ab plane and 18.3 along c, with a harmonic mean of 14.3."]}, "run_times": {"this_property": ["r²SCAN single point with band energies, 2 runs (8 atoms, 400 k-points): 16 s (bands at 65 k-points) and 23 s (bands at 153 k-points) on 4 vCPUs (Intel Xeon).", "r²SCAN single point with band energies, 5 runs (8 atoms, 400 k-points): from 9 s (bands at 338 k-points) to 31 s (bands at 918 k-points) on 16 vCPUs, summing to 1.7 min.", "BoltzTraP2, band interpolation and Boltzmann transport, 4 runs (8 atoms): from 4 s (7 bands, 65 irreducible k-points) to 8 s (8 bands, 918 irreducible k-points) on 4 vCPUs (AMD EPYC), summing to 22 s.", "Together these used 31 vCPU-minutes."]}}